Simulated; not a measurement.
{"formula": "AlNb(PO4)2(SO4)", "space_group": "Cc", "property": "electric field gradients and quadrupole couplings", "method": {"name": "r²SCAN", "program": "dft", "known_error": "In our tests on 74 crystals, 83 quadrupole couplings of various elements lay typically 10% from the measured ones, and within 25% four times in five, though small ones can be far off."}, "notes": ["The gradients are for atoms at rest. Vzz is the tensor's principal value of largest size. A coupling is the size of eQVzz/h, for the isotope's tabulated quadrupole moment Q (Stone, IAEA, INDC(NDS)-0833, 2021). A site's number counts its element's sites in the structure's order.", "The remaining notes are on the crystal's structure and ground state.", "In a wide-gap oxide of Ti, V, Nb, Ta, Mo or W, the gap in r²SCAN is typically 0 to 15% below the measured edge of absorption, by our tests."], "structure": {"cell": {"a": 14.722, "b": 8.479, "c": 8.765, "beta": 124.47}, "sites": [["Al", "4a", -0.0026, 0.2478, -0.002], ["Nb", "4a", 0.2176, 0.2592, 0.6487], ["P", "4a", 0.0933, 0.4697, 0.8117], ["P", "4a", 0.4683, 0.4089, 0.8061], ["S", "4a", 0.2544, 0.1172, 0.3186], ["O", "4a", 0.03, 0.3687, 0.8588], ["O", "4a", 0.0249, 0.424, 0.1487], ["O", "4a", 0.0722, 0.1715, 0.4751], ["O", "4a", 0.1521, 0.1809, 0.1623], ["O", "4a", 0.1691, 0.3624, 0.7813], ["O", "4a", 0.1816, 0.4327, 0.4846], ["O", "4a", 0.2637, 0.1347, 0.4945], ["O", "4a", 0.2588, 0.0573, 0.7973], ["O", "4a", 0.3463, 0.1906, 0.3277], ["O", "4a", 0.3689, 0.3286, 0.7967], ["O", "4a", 0.4701, 0.4187, 0.3423], ["O", "4a", 0.4607, 0.3735, 0.6314]], "relaxed_in": "r²SCAN", "starting_structure": "a calculated one from the Materials Project"}, "values": {"sites": {"Al": {"Vzz_1e21_V_per_m2": 2.46, "asymmetry": 0.07, "Vzz_axis": "towards a neighbouring O", "isotope": "27Al", "quadrupole_coupling_size_MHz": 8.72, "highest_NQR_line_MHz": 2.61}, "Nb": {"Vzz_1e21_V_per_m2": -7.74, "asymmetry": 0.64, "isotope": "93Nb", "quadrupole_coupling_size_MHz": 59.9, "highest_NQR_line_MHz": 9.64}, "P1": {"Vzz_1e21_V_per_m2": -4.82, "asymmetry": 0.43}, "P2": {"Vzz_1e21_V_per_m2": -4.45, "asymmetry": 0.36}, "S": {"Vzz_1e21_V_per_m2": -2.61, "asymmetry": 0.38, "isotope": "33S", "quadrupole_coupling_size_MHz": 4.38, "highest_NQR_line_MHz": 2.24}, "O1": {"Vzz_1e21_V_per_m2": 10.6, "asymmetry": 0.03, "isotope": "17O", "quadrupole_coupling_size_MHz": 6.58, "highest_NQR_line_MHz": 1.97}, "O2": {"Vzz_1e21_V_per_m2": 10.6, "asymmetry": 0.05, "isotope": "17O", "quadrupole_coupling_size_MHz": 6.57, "highest_NQR_line_MHz": 1.97}, "O3": {"Vzz_1e21_V_per_m2": 9.3, "asymmetry": 0.02, "isotope": "17O", "quadrupole_coupling_size_MHz": 5.76, "highest_NQR_line_MHz": 1.73}, "O4": {"Vzz_1e21_V_per_m2": 14.7, "asymmetry": 0.08, "isotope": "17O", "quadrupole_coupling_size_MHz": 9.11, "highest_NQR_line_MHz": 2.73}, "O5": {"Vzz_1e21_V_per_m2": 9.16, "asymmetry": 0.1, "isotope": "17O", "quadrupole_coupling_size_MHz": 5.67, "highest_NQR_line_MHz": 1.7}, "O6": {"Vzz_1e21_V_per_m2": 9.17, "asymmetry": 0.05, "isotope": "17O", "quadrupole_coupling_size_MHz": 5.67, "highest_NQR_line_MHz": 1.7}, "O7": {"Vzz_1e21_V_per_m2": 14.5, "asymmetry": 0.11, "isotope": "17O", "quadrupole_coupling_size_MHz": 8.99, "highest_NQR_line_MHz": 2.69}, "O8": {"Vzz_1e21_V_per_m2": 14.4, "asymmetry": 0.08, "isotope": "17O", "quadrupole_coupling_size_MHz": 8.9, "highest_NQR_line_MHz": 2.67}, "O9": {"Vzz_1e21_V_per_m2": 14.3, "asymmetry": 0.09, "isotope": "17O", "quadrupole_coupling_size_MHz": 8.85, "highest_NQR_line_MHz": 2.65}, "O10": {"Vzz_1e21_V_per_m2": 8.89, "asymmetry": 0.1, "isotope": "17O", "quadrupole_coupling_size_MHz": 5.5, "highest_NQR_line_MHz": 1.65}, "O11": {"Vzz_1e21_V_per_m2": 10.5, "asymmetry": 0.06, "isotope": "17O", "quadrupole_coupling_size_MHz": 6.47, "highest_NQR_line_MHz": 1.94}, "O12": {"Vzz_1e21_V_per_m2": 10.5, "asymmetry": 0.11, "isotope": "17O", "quadrupole_coupling_size_MHz": 6.52, "highest_NQR_line_MHz": 1.95}}}, "ground_state": {"method": "r²SCAN", "program": "dft", "energy_above_hull_meV_per_atom": 20, "magnetic_order": "none"}, "notes_on_the_results": {"notes": ["Among the atoms of Al, Vzz lies along 2 different directions.", "By Löwdin's projections, Al's p orbital along the axis of Vzz holds 0.39 electrons, and the two across it 0.41 each on average. These counts move charge from anions to cations, so they compare only between sites with like neighbours, and to about 0.03 electron. In our tests an imbalance of under 0.2 electron followed the gradient poorly."]}, "run_times": {"this_property": ["r²SCAN single point with electric field gradients (34 atoms, 108 k-points): 22 s on 16 vCPUs (AMD EPYC).", "r²SCAN single point (34 atoms, 108 k-points): 38 s on 16 vCPUs (AMD EPYC).", "Together these used 16 vCPU-minutes."]}}